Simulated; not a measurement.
{"formula": "Y3PO3", "space_group": "C2/m", "property": "Seebeck coefficient against doping and temperature", "of": {"carriers": "electrons"}, "method": {"name": "Boltzmann equation at a constant relaxation time, on HSE06's bands with spin–orbit coupling, as our own script fitted them to its levels and r²SCAN's", "program": "The DFT code and BoltzTraP2 26.3.1", "known_error": "In our only tests with gaps over 1 eV in r²SCAN, on three oxides and TiCoSb, whose gaps reach 2.2 eV, it fell short of all 14 measured coefficients, typically by a third. Our checks add no k-points between the lines that a note describes, so a value can occasionally be off by several times what they show, above all where many bands cross near an edge, as in a supercell."}, "notes": ["Each mass is that of one parabolic band with as many electrons and the same conductivity or Seebeck coefficient.", "The values without an axis are for grains of all orientations side by side. In so low a symmetry the axes are the conductivity's principal ones, which are found anew at each doping and temperature.", "While one sign of carrier conducts, the coefficient depends on how the relaxation time changes with energy, and not on its length. The second set of values has scattering in proportion to the density of states, which in doped crystals missed measurements by more, nearly always falling short, and sometimes had the wrong sign.", "Doping only moves the Fermi level in the static crystal's bands, which is crude at 10²¹ per cm³. Phonon drag and polarons are left out, and whether the crystal can be so doped or so heated isn't calculated.", "The remaining notes are on the crystal's structure and ground state.", "The gap in r²SCAN is typically 20 to 30% too narrow, by our tests."], "caution": "Some of these results are doubtful; see the notes after them.", "structure": {"cell": {"a": 12.798, "b": 3.699, "c": 11.544, "beta": 118.67}, "sites": [["Y", "4i", 0.1129, 0, 0.4425], ["Y", "4i", 0.1256, 0, 0.8896], ["Y", "4i", 0.3299, 0, 0.785], ["P", "4i", 0.3815, 0, 0.316], ["O", "4i", 0.0675, 0, 0.201], ["O", "4i", 0.3104, 0, 0.5883], ["O", "4i", 0.3357, 0, 0.9853]], "relaxed_in": "r²SCAN", "starting_structure": "a guess, made by putting other elements into a known structure and scaling its cell"}, "values": {"net_doping_per_cm3": [1e+18, 1e+19, 1e+20, 1e+21], "seebeck_coefficient_microvolt_per_K": {"300 K": [-667, -470, -280, -130], "600 K": [-771, -573, -376, -187], "900 K": [-807, -609, -411, -214]}, "seebeck_coefficient_with_scattering_by_density_of_states_microvolt_per_K": {"300 K": [-578, -380, -189, -58], "600 K": [-717, -519, -324, -161], "900 K": [-785, -587, -390, -206]}, "seebeck_coefficient_by_axis_microvolt_per_K": {"best conducting": {"300 K": [-662, -464, -274, -122], "600 K": [-761, -562, -365, -175], "900 K": [-791, -593, -394, -196]}, "second": {"300 K": [-674, -476, -289, -153], "600 K": [-800, -601, -404, -217], "900 K": [-840, -642, -444, -247]}, "third": {"300 K": [-679, -481, -290, -130], "600 K": [-765, -566, -369, -175], "900 K": [-800, -601, -403, -206]}}, "conductivity_over_relaxation_time_1e18_per_ohm_m_s": {"300 K": [0.013, 0.13, 1.2, 8.6], "600 K": [0.008, 0.08, 0.79, 7.0], "900 K": [0.0066, 0.066, 0.66, 6.1]}, "conductivity_over_relaxation_time_by_axis_1e18_per_ohm_m_s": {"best conducting": {"300 K": [0.024, 0.24, 2.3, 16], "600 K": [0.014, 0.14, 1.4, 12], "900 K": [0.011, 0.11, 1.1, 10]}, "second": {"300 K": [0.0086, 0.085, 0.8, 6.0], "600 K": [0.0063, 0.063, 0.62, 5.9], "900 K": [0.006, 0.06, 0.6, 5.9]}, "third": {"300 K": [0.0055, 0.055, 0.53, 4.0], "600 K": [0.0035, 0.035, 0.35, 3.1], "900 K": [0.0028, 0.028, 0.28, 2.6]}}, "fermi_level_above_the_conduction_band_bottom_eV": {"300 K": [-0.13, -0.07, -0.01, 0.06], "600 K": [-0.34, -0.23, -0.1, 0.03], "900 K": [-0.57, -0.39, -0.21, -0.02]}, "conductivity_mass_in_electron_masses": {"300 K": [2.2, 2.2, 2.4, 3.3], "600 K": [3.5, 3.5, 3.6, 4.0], "900 K": [4.3, 4.3, 4.3, 4.6]}, "seebeck_mass_in_electron_masses": {"300 K": [3.8, 3.9, 4.0, 5.0], "600 K": [4.3, 4.3, 4.3, 4.3], "900 K": [3.8, 3.8, 3.8, 3.6]}, "highest_power_factor_over_relaxation_time_1e10_W_per_m_K2_s": {"300 K": 15, "600 K": 24, "900 K": 28}, "doping_at_that_power_factor_per_cm3": {"300 K": 8e+20, "600 K": 1e+21, "900 K": 1e+21}, "seebeck_coefficient_at_that_power_factor_microvolt_per_K": {"300 K": -143, "600 K": -187, "900 K": -214}, "gap_of_these_bands_eV": 2.1}, "ground_state": {"method": "r²SCAN", "program": "dft", "energy_above_hull_meV_per_atom": 99, "magnetic_order": "none"}, "notes_on_the_results": {"notes": ["The bands are r²SCAN's, corrected by a fit to HSE06's own levels at 41 k-points. Near the edges the fit misses a point that is left out of it by about 3 meV, on average.", "The bands have a gap of 2.10 eV, against a gap of 1.68 eV in r²SCAN with spin–orbit coupling.", "Within 0.3 eV of their bottom, the conduction bands have minima at a point near k = (0.99, 0.25, 0) (2 valleys). Here k is in the reciprocal axes of the conventional cell. Valleys with a barrier of under 15 meV between them count as one. Where two bands cross, the interpolation can make the crossing look like a valley.", "The sums count the calculated bands' states within 1.2 eV of the band edges, with BoltzTraP2's limit on the Fermi function's argument (fd._FD_XMAX) set to 60. For the second set, our script finds the mean squared velocity at each energy in bins of 0.005 meV, on up to eight randomly shifted k-meshes.", "BoltzTraP2 interpolated the bands from 1,469 k-points that symmetry leaves distinct, and misses further points near the edges by about 1 meV. The crystal's lattice planes lie up to 10.1 Å apart, so each k-point near a band edge was put on a line of 16 across the zone, at right angles to those planes. As a check, the sums were repeated with lines of half as many, and with a Fourier series that is smoother from one line to the next, each time with other random shifts. That changes the given tables of Seebeck coefficients and conductivities by 1% or less, with a coefficient's size taken as at least 86 μV/K and at most 500.", "The highest power factor is sought among the dopings of 10¹⁷ to 10²¹ per cm³ that give the coefficient the carriers' own sign, and leave the Fermi level within 0.5 eV of the gap. At 600 and 900 K it is still rising at one of those limits."]}, "run_times": {"this_property": ["r²SCAN+SOC single point with band energies, 8 runs (14 atoms, 36 k-points): from 6 s (bands at 11 k-points) to 39 s (bands at 84 k-points) on 16 vCPUs, summing to 3.6 min.", "Gaussian-process model of a hybrid's correction to the bands, 3 runs: 1 to 2 s each on 4 vCPUs (Intel Xeon), summing to 5 s.", "HSE06+SOC single point with band energies, 2 runs (14 atoms, 24 k-points, light settings): 56 s (bands at 12 k-points) and 62 s (bands at 18 k-points) on 16 vCPUs (AMD EPYC).", "r²SCAN+SOC single point with band energies, 9 runs (14 atoms, 36 k-points): from 28 s to 1.7 min (both of those: bands at 117 k-points) on 16 vCPUs (Intel Xeon), summing to 11 min.", "BoltzTraP2, band interpolation and Boltzmann transport, 3 runs (14 atoms, 8 bands): from 16 s (743 irreducible k-points) to 33 s (1,469 irreducible k-points) on 4 vCPUs (AMD EPYC), summing to 65 s.", "BoltzTraP2, band interpolation and search for valleys (14 atoms, 8 bands, 423 irreducible k-points): 6 s on 4 vCPUs (AMD EPYC).", "Together these used 4.5 vCPU-hours."]}}